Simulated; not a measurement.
{"film": "amorphous In–Ga oxide (In:Ga = 1:5)", "defect": "one H in an oxygen vacancy", "method": "Plane-wave PAW DFT in VASP 6.6.1, with the potentials In_d, Ga_d_GW, Zn, O and H, at 450 eV, in a periodic amorphous cell of about 72 metal atoms, made self-consistent at the one k-point (¼, ¼, ¼). Each run begins with a rough one in PBEsol, which in a charged cell gives a BRMIX warning, as it starts from neutral atoms. Every run is a single point at a structure that r²SCAN relaxed in our DFT code, in a cell that a learned potential had quenched. A defect's structure is a minimum from a search about one site. It needn't be the lowest there, nor its charge the stable one. The cell has one defect for about 100 O, and a uniform background cancels any charge. Its O are matched to the perfect film's by the least movement, which also names any vacant site, and a distance from the defect is from the nearest of that site and its H. r²SCAN and LAK are meta-GGAs, and HSE06 is a screened hybrid. A shift is a core electron's binding energy, as XPS sees it, less its element's mean in the perfect cell. An initial-state shift has no hole, and is that of the depth of r²SCAN's 1s level, for the metals too. A shift with the hole comes from the cost in total energy of taking an electron from one atom's O 1s, In 3d, Ga 2p or Zn 2p shell and out of the cell, while the valence electrons relax, without spin, and the atoms and the other core electrons are held. That cost less the 1s level's depth is set against its mean over eight O, or two atoms of that metal, drawn at random from the perfect cell, and the difference is added to the initial-state shift. A defect's cell is aligned with the perfect one on the levels of the half of the atoms that lie furthest from the defect. The atoms described are any hydroxyl's O, the nearest metal to any H on metal and, where electrons are trapped, the nearby metal or pair of metals whose spheres gain most s electrons in r²SCAN. Beside an H, those must also match the metals that hold the electrons in our DFT code. If that leaves no O or no metal, the most changed one is added, which is that within 4 Å whose 1s level the defect moves most, up or down. In, Ga and Zn count as bonded to O within 2.65, 2.35 and 2.5 Å, and to H within 2.45, 2.2 and 2.25, and H to O within 1.3.", "film's_making": "The film is modelled by 8 cubic, periodic and stoichiometric cells of 180 atoms, with no surface and no hydrogen of their own. A learned potential cooled each from a melt, at 10 K/ps from 1,900 to 700 K, at no pressure. r²SCAN relaxed the cells to zero pressure, though a cube keeps a shear stress of about 1 GPa, and aged them: it put a vacancy (neutral, and +2) or a proton at each O, or a hydride beside each metal atom, relaxed, undid that and relaxed again, and kept any form that was over 0.04 eV lower with no O–O or metal–metal bond. A wider search can still find lower ones. A sputtered or ALD film isn't made so, and its structure may differ.", "known_errors": "An initial-state shift can have the wrong sign beside a defect: in our first 450 or so defects, r²SCAN's hole added 0.4 to 1.0 eV at a hydroxyl, and took 0.3 to 1.0 eV from a metal with trapped electrons, 0.2 ± 0.1 from a hydride's metal and 0.1 ± 0.2 from an O beside a vacancy. Beside a charged defect that was alone, with no free carriers, the shifts would be roughly 0.2 eV higher for each positive charge and lower for each negative one, which can be 100% of them, and that isn't added. The few drawn atoms leave the zero of the shifts with a hole unsure by about 0.04 eV, or 8% of a shift of 0.5 eV. In five defects' cells, a cutoff of 600 eV or four k-points moved r²SCAN's shifts by at most 0.01 eV, or 2% of their mean size. Between gases, such shifts were within about 5% of those of PySCF with all electrons, though each metal had only two or three gases. No larger cell was tried, and no second code has repeated a film.", "lab_check": "Against hydroxyls' measured O 1s shifts in eight crystalline hydroxides and oxyhydroxides, r²SCAN's were 14% (0.16 eV) off on average, mostly too small, which passes our bar of 25%. LAK's and HSE06's were 12% off. In amorphous InGaZnO₄, ZnGa₂O₄ and ZnAl₂O₄, seven separations of O 1s from a metal's line, less the same in that metal's own oxide, were 92% (0.23 eV) off in r²SCAN, which misses that bar, though the sources themselves scatter by 0.1 to 0.3 eV. The shifts of metal–metal bonds in GaSe and InSe had the right sign and were 33% too small, but are too few for a test. No shift at a vacancy or a hydride was checked.", "series": "XPS shifts: single H atoms in oxygen vacancies in amorphous In–Ga oxide (In:Ga = 1:5)", "cell": {"name": "cell 8, site 93", "atoms_with_no_defect": "In12 Ga60 O108", "side_Å": 12.98, "film's_density_g/cm³": 5.5}, "charge": "+1", "hydrogen_is": "H on metal", "metals_about_the_vacant_site_in_the_perfect_film": "InGa2", "atoms_within_4_Å_of_the_defect_or_described_below,_by_their_numbers_in_this_cell,_xyz_in_Å": "the vacant site: -0.24 -0.24 0.23; H 179: 0.00 0.00 0.00; Ga 21: 0.85 -1.15 -0.81; Ga 16: -1.12 1.13 0.82; O 148: -2.12 -0.43 1.24; In 2: -1.25 -2.37 1.32; O 143: 0.39 -2.77 0.01; O 123: 1.58 1.49 -1.60; O 157: 0.24 2.76 0.48; O 103: 1.25 0.59 2.50; O 76: 0.54 -1.26 -2.57; O 113: 2.67 -1.03 -0.66; O 137: -2.19 2.18 -0.27; O 90: -1.09 1.93 2.52; O 85: 0.15 -2.26 2.80; Ga 40: 0.26 -0.54 3.52; O 112: -0.99 0.99 -3.05; O 127: -2.96 -1.39 -1.57; Ga 67: 3.22 0.73 -1.05; O 107: 3.04 1.86 0.49; In 0: -1.47 -1.15 -3.12; Ga 17: 1.91 3.06 -0.65; Ga 30: 2.99 0.91 2.09; Ga 15: -1.05 3.67 -0.67; Ga 52: 0.24 3.15 2.30; Ga 64: -3.87 0.13 1.75; In 6: 1.02 1.42 -3.58", "atoms": [{"line": "O 1s of atom 148", "is": "the most changed O within 4 Å", "neighbours_(and_how_many_O_each_metal_has)": "Ga at 1.90 Å (4 O), Ga at 1.91 Å (4 O), In at 2.12 Å (5 O)", "from_the_defect_Å": 2.14, "in_the_perfect_film": "Ga at 1.91 Å (4 O), Ga at 1.97 Å (5 O), In at 2.16 Å (5 O)", "moved_from_there_Å": 0.5, "initial-state_shift_in_r²SCAN_eV": 0.42, "of_which_the_change_from_the_perfect_film_eV": 0.65, "shift_with_the_hole_eV": {"r²SCAN": 0.27, "LAK": 0.28, "HSE06": 0.29}}, {"line": "Ga 2p of atom 21", "is": "the nearest metal to an H on metal", "neighbours": "O at 1.79, 1.83 and 1.87 Å; H at 1.64 Å; nearest metal Ga at 3.04 Å", "from_the_defect_Å": 1.64, "in_the_perfect_film": "O at 1.80, 1.82, 1.84 and 1.90 Å; nearest metal In at 2.93 Å", "moved_from_there_Å": 0.11, "initial-state_shift_in_r²SCAN_eV": 0.3, "of_which_the_change_from_the_perfect_film_eV": 0.52, "shift_with_the_hole_eV": {"r²SCAN": 0.08, "LAK": 0.05, "HSE06": 0.09}}], "other_atoms_within_4_Å": {"columns": "the atom (and its neighbours), its distance from the defect in Å, its initial-state shift in r²SCAN, and the change in that from the perfect film, in eV", "rows": ["Ga 16 (4 O and 1 H, was 4 O) 1.73 0.67 0.66", "In 2 (5 O) 2.59 0.59 0.36", "O 143 (InGa2) 2.61 0.42 0.54", "O 123 (InGa2) 2.70 -0.44 -0.01", "O 157 (Ga4, was Ga3) 2.81 0.59 0.58", "O 103 (Ga2) 2.85 -0.34 0.02", "O 76 (In2Ga) 2.92 -0.44 0.01", "O 113 (Ga3) 2.94 0.38 0.05", "O 137 (Ga3) 3.10 0.08 0.04", "O 90 (Ga3) 3.27 -0.04 0.13", "O 85 (InGa2) 3.29 0.21 -0.23", "Ga 40 (4 O) 3.34 0.07 -0.02", "O 112 (In2Ga) 3.36 -0.41 0.05", "O 127 (InGa2) 3.45 -0.39 -0.04", "Ga 67 (5 O) 3.46 0.03 0.03", "O 107 (Ga3) 3.60 -0.10 0.03", "In 0 (6 O) 3.63 -0.31 0.00", "Ga 17 (6 O) 3.67 -0.10 0.11", "Ga 30 (4 O) 3.76 0.13 0.06", "Ga 15 (5 O) 3.87 0.24 0.12", "Ga 52 (4 O) 3.91 0.40 0.23", "Ga 64 (4 O, was 5 O) 3.95 0.44 0.46", "In 6 (5 O) 3.98 -0.43 -0.03"]}, "initial-state_shifts_in_r²SCAN_of_the_cell's_107_O": {"mean_change_from_the_perfect_film_of_the_13_within_4_Å_eV": 0.14, "greatest_eV": {"here": 0.81, "at_the_same_sites_in_the_perfect_film": 0.89}, "number_over_+0.8_eV": {"here": 1, "at_the_same_sites_in_the_perfect_film": 1}}, "rough_addition_to_the_shifts_beside_the_defect_if_it_were_alone,_with_no_background_or_free_carriers,_as_a_point_charge_in_the_film's_calculated_static_permittivity_eV": 0.22, "mean_seconds_for_one_hole_on_16_vCPUs,_with_the_last_two_starting_from_r²SCAN's_orbitals": {"the start in PBEsol": 196, "r²SCAN": 346, "LAK": 535, "HSE06": 2868}, "run_times": ["r²SCAN ground state, with core levels and field gradients, in VASP, 2 runs (180 atoms): 656 to 735 s each on 16 vCPUs (AMD EPYC, Intel Xeon).", "single points with a core hole in r²SCAN, then LAK, then HSE06, in VASP, 2 runs (180 atoms): 3,447 to 4,445 s each on 16 vCPUs (AMD EPYC, Intel Xeon).", "LAK ground state, with core levels and field gradients, in VASP (180 atoms): 1,106 s on 16 vCPUs (AMD EPYC).", "HSE06 ground state, with core levels and field gradients, in VASP (180 atoms): 3,495 s on 16 vCPUs (AMD EPYC)."]}